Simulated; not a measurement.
{"formula": "Ba3Y2O6", "space_group": "I4/mmm", "property": "elastic stiffness", "method": {"name": "r²SCAN, from the stresses under strains of about 1% with the atoms relaxed, at 0 K", "program": "dft", "known_error": "In our tests of r²SCAN on semiconductors and insulators without moments, the bulk modulus was typically 6% from the measured one (167 crystals), and the shear modulus 4%, mostly too high (57)."}, "notes": ["The constants are the independent ones, in Voigt's notation, with x along a and y in the plane of a and b.", "The first three moduli are a polycrystal's, as Hill's means of Reuss's and Voigt's bounds, and they give the sound speeds and the Debye temperature. The hydrostatic bulk modulus is a single crystal's, in the limit of zero pressure. The minimum conductivity is Cahill's estimate of what vibrations alone would carry in the same solid fully disordered, at high temperature, and isn't the crystal's.", "An elastically stable crystal can still have unstable vibrations.", "The remaining notes are on the crystal's structure and ground state.", "The gap in r²SCAN is typically 20 to 30% too narrow, by our tests."], "caution": "The crystal's structure or ground state is in some doubt; see the notes after the results.", "values": {"bulk_modulus_GPa": 91.0, "shear_modulus_GPa": 37.5, "young_modulus_GPa": 98.9, "poisson_ratio": 0.32, "elastically_stable": true, "elastic_constants_GPa": {"C11": 133, "C12": 91.6, "C13": 58.2, "C33": 139, "C44": 35.8, "C66": 61.4}, "density_g_per_cm3": 5.54, "hydrostatic_bulk_modulus_GPa": 90.7, "bulk_modulus_bounds_GPa": [90.7, 91.4], "shear_modulus_bounds_GPa": [35.1, 39.8], "universal_anisotropy_index": 0.67, "bulk_over_shear_modulus": 2.43, "young_moduli_along_x_y_z_GPa": [67.7, 67.7, 109], "linear_compressibilities_along_x_y_z_per_TPa": [3.3, 3.3, 4.43], "longitudinal_sound_speed_km_per_s": 5.04, "transverse_sound_speed_km_per_s": 2.6, "mean_sound_speed_km_per_s": 2.91, "debye_temperature_K": 327, "minimum_lattice_thermal_conductivity_W_per_m_K": 0.81}, "structure": {"cell": {"a": 4.374, "c": 21.475}, "sites": [["Ba", "2a", 0, 0, 0], ["Ba", "4e", 0, 0, 0.1828], ["Y", "4e", 0, 0, 0.3987], ["O", "4e", 0, 0, 0.3001], ["O", "8g", 0, 0.5, 0.0826]], "relaxed_in": "r²SCAN", "starting_structure": "a calculated one from the Materials Project"}, "ground_state": {"method": "r²SCAN", "program": "dft", "energy_above_hull_meV_per_atom": 48, "magnetic_order": "none"}, "notes_on_the_results": {"notes": ["The remaining notes are on the crystal's structure and ground state.", "Learned potentials relaxed some other structures of this formula and put them higher, and DFT didn't calculate them, so one may still be lower."]}, "run_times": {"this_property": ["r²SCAN relaxation in a fixed cell for the elastic constants, 5 runs (11 atoms, 100 k-points): from 6 s (2 steps) to 24 s (5 steps) on 4 vCPUs, summing to 79 s."]}}